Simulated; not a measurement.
{"series": "Ions by the loss of Cl from TiCl₃₋ₙBrₙ, in the gas", "what_changes": "the number of Cl ligands that Br replaces, n", "about": "These values are gathered from the members' own records, and the series may have further members that aren't given here. A pair of members is compared in the methods that have both. The methods disagree on it if two put it in opposite orders, each by more than any stated margin, and it's otherwise too close to tell if one is within that margin. Signs are counted likewise. A percentage is null where the mean size is within the margin. Agreement between methods doesn't show that they're right.", "quantities": [{"quantity": "the threshold at 0 K of dissociative attachment, with the electron on what is lost, in eV", "methods_and_checks": ["A threshold is the least energy that an electron has to bring for the parts at rest, with no barrier or resonance calculated, and a negative one means that the step gives out energy. Single points in PySCF, in a triple-zeta basis with diffuse functions (quadruple zeta for CCSD(T)), on ωB97X-D3(BJ) structures, with a shared spin–orbit shift and, unless the value is vertical, zero-point energy. A member may never have been made. Each ion has the lowest form that any start reached. Other isomers weren't searched for, and may lie lower. Thresholds of attachment aren't checked against measurements."], "members": [{"member": "e⁻ + TiCl3 → TiCl2 + Cl⁻", "ωB97M-V": 0.8, "PBE0-D3(BJ)": 0.94, "r²SCAN-D4": 1.13, "B2GP-PLYP-D3(BJ)": 0.96, "CCSD(T)": 1.04}, {"member": "e⁻ + TiCl2Br → TiClBr + Cl⁻", "ωB97M-V": 0.76, "PBE0-D3(BJ)": 0.92, "r²SCAN-D4": 1.1, "B2GP-PLYP-D3(BJ)": 0.94, "CCSD(T)": 1.01}, {"member": "e⁻ + TiClBr2 → TiBr2 + Cl⁻", "ωB97M-V": 0.72, "PBE0-D3(BJ)": 0.89, "r²SCAN-D4": 1.08, "B2GP-PLYP-D3(BJ)": 0.93, "CCSD(T)": 0.98}], "agreement": {"margin": 0.05, "all methods": {"on_each_member's_sign": {"agree": 3, "disagree": 0}, "on_each_pair's_order": {"agree": 0, "disagree": 0, "too_close_to_tell": 3}}, "PBE0-D3(BJ) against ωB97M-V": {"on_each_member's_sign": {"agree": 3, "disagree": 0}, "on_each_pair's_order": {"agree": 0, "disagree": 0, "too_close_to_tell": 3}, "mean_difference": 0.157, "mean_absolute_difference_as_percent_of_the_mean_size": 20.6, "mean_absolute_difference_in_changes_between_members_as_percent_of_their_mean_size": 37.5}, "r²SCAN-D4 against ωB97M-V": {"on_each_member's_sign": {"agree": 3, "disagree": 0}, "on_each_pair's_order": {"agree": 0, "disagree": 0, "too_close_to_tell": 3}, "mean_difference": 0.343, "mean_absolute_difference_as_percent_of_the_mean_size": 45.2, "mean_absolute_difference_in_changes_between_members_as_percent_of_their_mean_size": 37.5}, "B2GP-PLYP-D3(BJ) against ωB97M-V": {"on_each_member's_sign": {"agree": 3, "disagree": 0}, "on_each_pair's_order": {"agree": 0, "disagree": 0, "too_close_to_tell": 3}, "mean_difference": 0.183, "mean_absolute_difference_as_percent_of_the_mean_size": 24.1, "mean_absolute_difference_in_changes_between_members_as_percent_of_their_mean_size": 62.5}, "CCSD(T) against ωB97M-V": {"on_each_member's_sign": {"agree": 3, "disagree": 0}, "on_each_pair's_order": {"agree": 1, "disagree": 0, "too_close_to_tell": 2}, "mean_difference": 0.25, "mean_absolute_difference_as_percent_of_the_mean_size": 32.9, "mean_absolute_difference_in_changes_between_members_as_percent_of_their_mean_size": 25.0}}}, {"quantity": "the threshold at 0 K of dissociative ionisation, in eV", "methods_and_checks": ["A threshold is the least energy that an electron has to bring for the parts at rest, with no barrier or resonance calculated, and a negative one means that the step gives out energy. Single points in PySCF, in a triple-zeta basis with diffuse functions (quadruple zeta for CCSD(T)), on ωB97X-D3(BJ) structures, with a shared spin–orbit shift and, unless the value is vertical, zero-point energy. A member may never have been made. Each ion has the lowest form that any start reached. Other isomers weren't searched for, and may lie lower. The check that follows covers only the members that are marked as within it. On 16 measured thresholds of dissociative ionisation (of halomethanes, three hydrides and three carbonyls), ωB97M-V is off by a mean of 0.25 eV (2.1%), which passes the limit of 3% that was set beforehand, as do its trends."], "members": [{"member": "e⁻ + TiCl2Br → TiClBr⁺ + Cl + 2 e⁻", "ωB97M-V": 12.47, "PBE0-D3(BJ)": 12.45, "r²SCAN-D4": 12.54, "B2GP-PLYP-D3(BJ)": 12.49, "CCSD(T)": 12.58}, {"member": "e⁻ + TiClBr2 → TiBr2⁺ + Cl + 2 e⁻", "ωB97M-V": 12.42, "PBE0-D3(BJ)": 12.38, "r²SCAN-D4": 12.46, "B2GP-PLYP-D3(BJ)": 12.4, "CCSD(T)": 12.5}], "agreement": {"margin": 0.05, "all methods": {"on_each_member's_sign": {"agree": 2, "disagree": 0}, "on_each_pair's_order": {"agree": 0, "disagree": 0, "too_close_to_tell": 1}}, "PBE0-D3(BJ) against ωB97M-V": {"on_each_member's_sign": {"agree": 2, "disagree": 0}, "on_each_pair's_order": {"agree": 0, "disagree": 0, "too_close_to_tell": 1}, "mean_difference": -0.03, "mean_absolute_difference_as_percent_of_the_mean_size": 0.2, "mean_absolute_difference_in_changes_between_members_as_percent_of_their_mean_size": 40.0}, "r²SCAN-D4 against ωB97M-V": {"on_each_member's_sign": {"agree": 2, "disagree": 0}, "on_each_pair's_order": {"agree": 0, "disagree": 0, "too_close_to_tell": 1}, "mean_difference": 0.055, "mean_absolute_difference_as_percent_of_the_mean_size": 0.4, "mean_absolute_difference_in_changes_between_members_as_percent_of_their_mean_size": 60.0}, "B2GP-PLYP-D3(BJ) against ωB97M-V": {"on_each_member's_sign": {"agree": 2, "disagree": 0}, "on_each_pair's_order": {"agree": 0, "disagree": 0, "too_close_to_tell": 1}, "mean_difference": 0.0, "mean_absolute_difference_as_percent_of_the_mean_size": 0.2, "mean_absolute_difference_in_changes_between_members_as_percent_of_their_mean_size": 80.0}, "CCSD(T) against ωB97M-V": {"on_each_member's_sign": {"agree": 2, "disagree": 0}, "on_each_pair's_order": {"agree": 0, "disagree": 0, "too_close_to_tell": 1}, "mean_difference": 0.095, "mean_absolute_difference_as_percent_of_the_mean_size": 0.8, "mean_absolute_difference_in_changes_between_members_as_percent_of_their_mean_size": 60.0}}}, {"quantity": "the threshold at 0 K of dissociative attachment, with the electron on what remains, in eV", "methods_and_checks": ["A threshold is the least energy that an electron has to bring for the parts at rest, with no barrier or resonance calculated, and a negative one means that the step gives out energy. Single points in PySCF, in a triple-zeta basis with diffuse functions (quadruple zeta for CCSD(T)), on ωB97X-D3(BJ) structures, with a shared spin–orbit shift and, unless the value is vertical, zero-point energy. A member may never have been made. Each ion has the lowest form that any start reached. Other isomers weren't searched for, and may lie lower. Thresholds of attachment aren't checked against measurements."], "members": [{"member": "e⁻ + TiCl2Br → TiClBr⁻ + Cl", "note": "The methods disagree on the spin of TiClBr⁻: in CCSD(T) the doublet, at the neutral's structure, is 0.15 eV below the relaxed quartet that is given, in electronic energy. The methods disagree on the spin of TiClBr⁻: the doublet is lower in ωB97M-V, by up to 0.13 eV. The relaxed TiClBr⁻ is taken as the quartet in every method.", "ωB97M-V": 3.03, "PBE0-D3(BJ)": 3.02, "r²SCAN-D4": 3.22, "B2GP-PLYP-D3(BJ)": 3.18, "CCSD(T)": 3.31}, {"member": "e⁻ + TiClBr2 → TiBr2⁻ + Cl", "note": "The methods disagree on the spin of TiBr2⁻: in CCSD(T) the doublet, at the neutral's structure, is 0.09 eV below the relaxed quartet that is given, in electronic energy. The methods disagree on the spin of TiBr2⁻: the doublet is lower in ωB97M-V, by up to 0.08 eV. The relaxed TiBr2⁻ is taken as the quartet in every method.", "ωB97M-V": 2.9, "PBE0-D3(BJ)": 2.92, "r²SCAN-D4": 3.12, "B2GP-PLYP-D3(BJ)": 3.09, "CCSD(T)": 3.19}], "agreement": {"margin": 0.05, "all methods": {"on_each_member's_sign": {"agree": 2, "disagree": 0}, "on_each_pair's_order": {"agree": 1, "disagree": 0}}, "PBE0-D3(BJ) against ωB97M-V": {"on_each_member's_sign": {"agree": 2, "disagree": 0}, "on_each_pair's_order": {"agree": 1, "disagree": 0}, "mean_difference": 0.005, "mean_absolute_difference_as_percent_of_the_mean_size": 0.5, "mean_absolute_difference_in_changes_between_members_as_percent_of_their_mean_size": 23.1}, "r²SCAN-D4 against ωB97M-V": {"on_each_member's_sign": {"agree": 2, "disagree": 0}, "on_each_pair's_order": {"agree": 1, "disagree": 0}, "mean_difference": 0.205, "mean_absolute_difference_as_percent_of_the_mean_size": 6.9, "mean_absolute_difference_in_changes_between_members_as_percent_of_their_mean_size": 23.1}, "B2GP-PLYP-D3(BJ) against ωB97M-V": {"on_each_member's_sign": {"agree": 2, "disagree": 0}, "on_each_pair's_order": {"agree": 1, "disagree": 0}, "mean_difference": 0.17, "mean_absolute_difference_as_percent_of_the_mean_size": 5.7, "mean_absolute_difference_in_changes_between_members_as_percent_of_their_mean_size": 30.8}, "CCSD(T) against ωB97M-V": {"on_each_member's_sign": {"agree": 2, "disagree": 0}, "on_each_pair's_order": {"agree": 1, "disagree": 0}, "mean_difference": 0.285, "mean_absolute_difference_as_percent_of_the_mean_size": 9.6, "mean_absolute_difference_in_changes_between_members_as_percent_of_their_mean_size": 7.7}}}]}